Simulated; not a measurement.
{"material": "BaHf₀.₂₅Ge₀.₇₅O₃/SrZr₀.₂₅Ge₀.₇₅O₃ on BaHf₀.₂₅Ge₀.₇₅O₃(001)", "family": "junctions of perovskite oxides", "design": {"substrate": "BaHf0.25Ge0.75O3", "face": "001", "first": "BaHf0.25Ge0.75O3", "second": "SrZr0.25Ge0.75O3"}, "junction": "BaHf₀.₂₅Ge₀.₇₅O₃/SrZr₀.₂₅Ge₀.₇₅O₃ on BaHf₀.₂₅Ge₀.₇₅O₃(001)", "structure": "perovskite", "substrate": "BaHf₀.₂₅Ge₀.₇₅O₃", "face": "(001)", "method": {"program": "dft", "version": "0.2.0 for most permittivities and relaxations of superlattices", "settings": "PAW at 520 eV. Each layer is relaxed in r²SCAN as a strained bulk crystal. Its band edges are those of a dielectric-dependent hybrid, which is PBE0 with its share of exact exchange set once to the inverse of the layer's electronic permittivity in r²SCAN. r²SCAN adds the shifts from a finer k-mesh and from spin–orbit coupling. The potentials at the atoms of an r²SCAN superlattice line up the two layers, whose middles are held while the interfaces relax, and the barriers are the mean of its two interfaces'."}, "check_against_measurements": {"summary": "The barrier for holes was compared with five measured junctions (Schafranek et al., 2011; Treske et al., 2015; Baniecki et al., 2017; Kim et al., 2019; Hoffmann et al., 2026), which are too few for a verdict. Two of the five are photoemission values that their authors think 0.3 and 0.4 eV too small, and two more junctions were left out since laboratories disagree. Its mean error was 0.58 eV in a value, more than the measured values' mean size of 0.34 eV, and 0.43 eV in a change between two junctions, which beats predicting no change (0.73 eV) only through one of the five. Two barriers calculated as 1.1 eV were measured as 0.16 and 0.30 eV, and one calculated as −0.54 eV as 0.15 eV. HSE06, which hadn't been chosen beforehand, did better on the same five, with 0.37 eV in a value and 0.16 eV in a change. The barrier for electrons did worse than predicting no change, with a mean error of 1.2 eV on six junctions, whose values were derived from valence offsets and gaps, or from tunnelling fits that their authors call underestimates (Kim et al., 2017 and 2019; Cho et al., 2021). Alloys and the gaps are unchecked.", "properties": {"barrier for holes": {"bar": "missed, with too few cases, an error in a change of 0.43 eV, against a bar of 0.35 and 0.73 for predicting no change, and an error in a value of 0.58 eV, against a bar of 0.17", "least_change_taken_as_resolved": "0.75 eV"}}, "failed": {"barrier for electrons": "an error in a change of 0.83 eV, against a bar of 0.13 and 0.27 for predicting no change"}}, "warnings": "An alloy is one small ordered cell, the interfaces are undoped, and the atoms don't vibrate. Whether a layer could be grown, or would relax its strain, separate or take another structure, is untested. Each bulk layer keeps a centre of inversion, so a ferroelectric is calculated unpolarised. The superlattice's free planes can polarise. In five junctions with a titanate, barring their moves in the plane changed the r²SCAN line-up by up to 0.05 eV. Relaxed in the DFT code's r²SCAN, eleven alloys' lattice constants lay from 0.1% below to 0.8% above the interpolated ones, so an alloy's strains can be out by that much. Two B cations in equal amounts are in rock-salt order, whose gap may be far from a random alloy's. The layers share an AO plane at one interface and a BO₂ plane at the other, and the barriers are the mean of the two. Those planes leave no charge even where the cations' valences differ, so any electron gas is left out.", "definitions": "The barrier for electrons is the second layer's conduction edge less the first's, and that for holes is the first's valence edge less the second's. Of the four methods, the last is the result, and the only one that the check against measurements speaks of. The substrate only sets the lattice in the plane. Strain is positive under tension, against a lattice that in an alloy is interpolated linearly between calculated ones.", "barriers_from_the_first_layer_into_the_second_eV": {"r²SCAN": {"electrons": 0.72, "holes": -0.071}, "HSE06": {"electrons": 0.748, "holes": -0.088}, "dielectric-dependent hybrid": {"electrons": 0.821, "holes": 0.054}, "that hybrid with spin–orbit coupling": {"electrons": 0.821, "holes": 0.055}}, "calculated_alignment": "between straddling and staggered, as one barrier is under 0.1 eV", "layers": [{"material": "BaHf₀.₂₅Ge₀.₇₅O₃", "is_an_ordered_model_of_an_alloy": true, "strains_along_the_cell_vectors_in_the_plane_percent": [0.0, 0.0], "principal_strains_in_the_plane_percent": [0.0, 0.0], "strain_along_the_growth_percent": -0.08, "mean_bonds_A": {"Hf–O": 2.088, "Ge–O": 1.959}, "mean_B_O_B_angles_degrees": {"in the plane": 180.0, "across the plane": 180.0}, "electronic_permittivity_r2scan": 4.62, "share_of_exact_exchange": 0.217, "orbitals_of_the_edges_r2scan": {"valence": {"O 2p": 1.0}, "conduction": {"O 2s": 0.18, "O 2p": 0.23, "Hf 6s": 0.045, "Ge 4s": 0.516, "Ba 5s": 0.005, "Ba 6s": 0.017}}, "gap_eV": {"r²SCAN": 2.155, "HSE06": 3.198, "dielectric-dependent hybrid": 3.597, "that hybrid with spin–orbit coupling": 3.598}, "structure_before_relaxing_A": {"symbols": ["O", "O", "O", "O", "O", "O", "O", "O", "O", "O", "O", "O", "Hf", "Ge", "Ge", "Ge", "Ba", "Ba", "Ba", "Ba"], "cell": [[5.633, 0.0, 0.0], [0.0, 5.633, 0.0], [0.0, 0.0, 7.966]], "positions": [[1.267425, 1.549075, -0.199157], [4.083925, 1.267425, 0.199157], [1.549075, 4.365575, -0.199157], [4.365575, 4.083925, 0.199157], [0.281641, 0.0, 1.9915], [2.534859, 2.8165, 1.9915], [1.267425, 1.549075, 4.182157], [4.083925, 1.267425, 3.783843], [1.549075, 4.365575, 4.182157], [4.365575, 4.083925, 3.783843], [-0.281641, 0.0, 5.9745], [3.098141, 2.8165, 5.9745], [0.0, 0.0, 0.0], [2.8165, 2.8165, 0.0], [0.0, 0.0, 3.983], [2.8165, 2.8165, 3.983], [2.8165, 0.0, 1.9915], [0.0, 2.8165, 1.9915], [2.8165, 0.0, 5.9745], [0.0, 2.8165, 5.9745]]}, "structure_after_relaxing_A": {"symbols": ["O", "O", "O", "O", "O", "O", "O", "O", "O", "O", "O", "O", "Hf", "Ge", "Ge", "Ge", "Ba", "Ba", "Ba", "Ba"], "cell": [[5.633, 0.0, 0.0], [0.0, 5.633, 0.0], [-4e-06, -1.1e-05, 7.959905]], "positions": [[1.4768, 1.476803, 7.959908], [4.15619, 1.47681, -7e-06], [1.476805, 4.156179, 7.959912], [4.156195, 4.156186, -3e-06], [0.0, 2e-06, 2.086639], [2.816501, 2.816496, 2.074899], [1.401285, 1.401291, 3.979946], [4.231669, 1.401304, 3.979955], [1.401327, 4.231685, 3.97995], [4.23171, 4.231698, 3.979959], [5.632995, -1.3e-05, 5.873266], [2.816495, 2.816493, 5.885006], [0.0, -0.0, 0.0], [2.8165, 2.8165, 0.0], [-2e-06, -6e-06, 3.979953], [2.816498, 2.816494, 3.979953], [2.816503, -1.5e-05, 2.060417], [-9e-06, 2.816499, 2.060413], [2.816493, 4e-06, 5.899488], [5e-06, 2.81649, 5.899492]]}}, {"material": "SrZr₀.₂₅Ge₀.₇₅O₃", "is_an_ordered_model_of_an_alloy": true, "strains_along_the_cell_vectors_in_the_plane_percent": [2.66, 2.66], "principal_strains_in_the_plane_percent": [2.66, 2.66], "strain_along_the_growth_percent": -1.27, "mean_bonds_A": {"Zr–O": 2.073, "Ge–O": 1.935}, "mean_B_O_B_angles_degrees": {"in the plane": 174.5, "across the plane": 171.3}, "electronic_permittivity_r2scan": 4.2, "share_of_exact_exchange": 0.238, "orbitals_of_the_edges_r2scan": {"valence": {"O 2p": 0.999}, "conduction": {"O 2s": 0.184, "O 2p": 0.245, "Zr 5s": 0.034, "Zr 4d": 0.009, "Ge 4s": 0.501, "Sr 5s": 0.02}}, "gap_eV": {"r²SCAN": 2.805, "HSE06": 3.857, "dielectric-dependent hybrid": 4.472, "that hybrid with spin–orbit coupling": 4.473}, "structure_before_relaxing_A": {"symbols": ["O", "O", "O", "O", "O", "O", "O", "O", "O", "O", "O", "O", "Zr", "Ge", "Ge", "Ge", "Sr", "Sr", "Sr", "Sr"], "cell": [[5.633, 0.0, 0.0], [0.0, 5.633, 0.0], [0.0, 0.0, 7.637705]], "positions": [[1.267425, 1.549075, -0.190962], [4.083925, 1.267425, 0.190962], [1.549075, 4.365575, -0.190962], [4.365575, 4.083925, 0.190962], [0.281621, 0.0, 1.909426], [2.534879, 2.8165, 1.909426], [1.267425, 1.549075, 4.009815], [4.083925, 1.267425, 3.62789], [1.549075, 4.365575, 4.009815], [4.365575, 4.083925, 3.62789], [-0.281621, 0.0, 5.728279], [3.098121, 2.8165, 5.728279], [0.0, 0.0, 0.0], [2.8165, 2.8165, 0.0], [0.0, 0.0, 3.818852], [2.8165, 2.8165, 3.818852], [2.8165, 0.0, 1.909426], [0.0, 2.8165, 1.909426], [2.8165, 0.0, 5.728279], [0.0, 2.8165, 5.728279]]}, "structure_after_relaxing_A": {"symbols": ["O", "O", "O", "O", "O", "O", "O", "O", "O", "O", "O", "O", "Zr", "Ge", "Ge", "Ge", "Sr", "Sr", "Sr", "Sr"], "cell": [[5.633, 0.0, 0.0], [0.0, 5.633, 0.0], [-0.003742, 7.5e-05, 7.66078]], "positions": [[1.474456, 1.476197, 7.574988], [4.155707, 1.47707, 0.091948], [1.473551, 4.156005, 7.568831], [4.154802, 4.156878, 0.085791], [0.129448, -0.0046, 2.033529], [2.654434, 2.822549, 1.965172], [1.408723, 1.411139, 3.928074], [4.219778, 1.410726, 3.725603], [1.40948, 4.222348, 3.935177], [4.220535, 4.221936, 3.732705], [5.49981, 0.004675, 5.62725], [2.974824, 2.810526, 5.695607], [-0.0, -0.0, 0.0], [2.8165, 2.8165, 0.0], [-0.001871, 3.7e-05, 3.83039], [2.814629, 2.816537, 3.83039], [2.809107, -0.001011, 1.997942], [0.008896, 2.816925, 1.998639], [2.820151, 0.001086, 5.662838], [-0.012638, 2.816149, 5.66214]]}}], "superlattice": {"thicknesses_A": {"BaHf₀.₂₅Ge₀.₇₅O₃": 21.9, "SrZr₀.₂₅Ge₀.₇₅O₃": 24.9}, "atoms_held": [1, 3, 6, 8, 11, 14, 17, 20, 23, 26, 29, 31, 34, 36, 39, 42, 45, 48, 51, 53, 56, 59, 63, 66, 70, 73, 76, 79, 82, 85, 89, 92, 95, 98, 102, 105, 108, 111, 115, 118], "structure_before_relaxing_A": {"symbols": ["O", "O", "O", "O", "O", "O", "O", "O", "O", "O", "O", "O", "O", "O", "O", "O", "O", "O", "O", "O", "O", "O", "O", "O", "O", "O", "O", "O", "O", "O", "O", "O", "O", "Hf", "Hf", "Hf", "Ge", "Ge", "Ge", "Ge", "Ge", "Ge", "Ge", "Ge", "Ba", "Ba", "Ba", "Ba", "Ba", "Ba", "Ba", "Ba", "Ba", "Ba", "Ba", "O", "O", "O", "O", "O", "O", "O", "O", "O", "O", "O", "O", "O", "O", "O", "O", "O", "O", "O", "O", "O", "O", "O", "O", "O", "O", "O", "O", "O", "O", "O", "O", "O", "O", "O", "O", "O", "O", "O", "Zr", "Zr", "Zr", "Ge", "Ge", "Ge", "Ge", "Ge", "Ge", "Ge", "Ge", "Ge", "Ge", "Sr", "Sr", "Sr", "Sr", "Sr", "Sr", "Sr", "Sr", "Sr", "Sr", "Sr", "Sr", "Sr"], "cell": [[5.633, 0.0, 0.0], [0.0, 5.633, 0.0], [-0.012173, 0.000213, 46.787274]], "positions": [[1.476804, 1.476814, 3e-06], [1.4768, 1.476803, 7.959908], [1.476796, 1.476792, 15.919813], [4.156186, 1.476799, 7.959898], [4.156182, 1.476788, 15.919803], [1.476809, 4.15619, 7e-06], [1.476805, 4.156179, 7.959912], [1.476801, 4.156168, 15.919817], [4.156191, 4.156175, 7.959902], [4.156187, 4.156164, 15.919807], [0.0, 5.633002, 2.086639], [-4e-06, 5.632991, 10.046544], [-8e-06, 5.63298, 18.006449], [2.816501, 2.816496, 2.074899], [2.816497, 2.816485, 10.034804], [2.816493, 2.816474, 17.994709], [1.401285, 1.401291, 3.979946], [1.401281, 1.40128, 11.939851], [1.401277, 1.401269, 19.899756], [4.231669, 1.401304, 3.979955], [4.231665, 1.401293, 11.93986], [4.231661, 1.401282, 19.899765], [1.401327, 4.231685, 3.97995], [1.401323, 4.231674, 11.939855], [1.401319, 4.231663, 19.89976], [4.23171, 4.231698, 3.979959], [4.231706, 4.231687, 11.939864], [4.231702, 4.231676, 19.899769], [-5e-06, 5.632987, 5.873266], [-9e-06, 5.632976, 13.833171], [2.816495, 2.816493, 5.885006], [2.816491, 2.816482, 13.844911], [2.816487, 2.816471, 21.804816], [0.0, 0.0, -0.0], [-4e-06, 5.632989, 7.959905], [-8e-06, 5.632978, 15.91981], [2.816496, 2.816489, 7.959905], [2.816492, 2.816478, 15.91981], [-2e-06, 5.632994, 3.979953], [-6e-06, 5.632983, 11.939858], [-1e-05, 5.632972, 19.899763], [2.816498, 2.816494, 3.979953], [2.816494, 2.816483, 11.939858], [2.81649, 2.816472, 19.899763], [2.816503, 5.632985, 2.060417], [2.816499, 5.632974, 10.020322], [2.816495, 5.632963, 17.980227], [-9e-06, 2.816499, 2.060413], [-1.3e-05, 2.816488, 10.020318], [-1.7e-05, 2.816477, 17.980223], [2.816493, 5.633004, 5.899488], [2.816489, 5.632993, 13.859393], [5e-06, 2.81649, 5.899492], [1e-06, 2.816479, 13.859397], [-3e-06, 2.816468, 21.819302], [1.477252, 1.476111, 23.719142], [1.473509, 1.476186, 31.379922], [1.469768, 1.476261, 39.040702], [4.15476, 1.477059, 23.896882], [4.151018, 1.477134, 31.557662], [4.147277, 1.477209, 39.218442], [4.155707, 1.47707, 0.091948], [1.476347, 4.155919, 23.712985], [1.472604, 4.155994, 31.373765], [1.468862, 4.156069, 39.034545], [4.153856, 4.156867, 23.890725], [4.150114, 4.156942, 31.551505], [4.146372, 4.157017, 39.212285], [4.154802, 4.156878, 0.085791], [0.128501, 5.628389, 25.838463], [0.124759, 5.628464, 33.499243], [0.121017, 5.628539, 41.160023], [2.653487, 2.822538, 25.770106], [2.649745, 2.822613, 33.430886], [2.646004, 2.822688, 41.091666], [1.407776, 1.411128, 27.733008], [1.404034, 1.411203, 35.393788], [1.400292, 1.411278, 43.054568], [4.218832, 1.410715, 27.530537], [4.21509, 1.41079, 35.191317], [4.211348, 1.410865, 42.852097], [1.408534, 4.222337, 27.740111], [1.404792, 4.222412, 35.400891], [1.40105, 4.222487, 43.061671], [4.219588, 4.221925, 27.537639], [4.215847, 4.222, 35.198419], [4.212105, 4.222075, 42.859199], [5.502606, 0.004589, 21.771404], [5.498864, 0.004664, 29.432184], [5.495122, 0.004739, 37.092964], [5.49138, 0.004814, 44.753744], [2.973878, 2.810515, 29.500541], [2.970135, 2.81059, 37.161321], [2.966394, 2.810665, 44.822101], [-0.000947, 5.632989, 23.804934], [-0.004689, 5.633064, 31.465714], [-0.008431, 5.633139, 39.126494], [2.815554, 2.816489, 23.804934], [2.811812, 2.816564, 31.465714], [2.80807, 2.816639, 39.126494], [2.8165, 2.8165, 0.0], [-0.002818, 5.633026, 27.635324], [-0.00656, 5.633101, 35.296104], [-0.010302, 5.633176, 42.956884], [2.813682, 2.816526, 27.635324], [2.80994, 2.816601, 35.296104], [2.806198, 2.816676, 42.956884], [2.80816, 5.631978, 25.802876], [2.804418, 5.632053, 33.463656], [2.800677, 5.632128, 41.124436], [0.007949, 2.816914, 25.803573], [0.004207, 2.816989, 33.464353], [0.000465, 2.817064, 41.125133], [2.822946, 0.001, 21.806992], [2.819204, 0.001075, 29.467772], [2.815462, 0.00115, 37.128552], [2.81172, 0.001225, 44.789332], [5.619416, 2.816138, 29.467074], [5.615674, 2.816213, 37.127854], [5.611932, 2.816288, 44.788634]]}, "structure_after_relaxing_A": {"symbols": ["O", "O", "O", "O", "O", "O", "O", "O", "O", "O", "O", "O", "O", "O", "O", "O", "O", "O", "O", "O", "O", "O", "O", "O", "O", "O", "O", "O", "O", "O", "O", "O", "O", "Hf", "Hf", "Hf", "Ge", "Ge", "Ge", "Ge", "Ge", "Ge", "Ge", "Ge", "Ba", "Ba", "Ba", "Ba", "Ba", "Ba", "Ba", "Ba", "Ba", "Ba", "Ba", "O", "O", "O", "O", "O", "O", "O", "O", "O", "O", "O", "O", "O", "O", "O", "O", "O", "O", "O", "O", "O", "O", "O", "O", "O", "O", "O", "O", "O", "O", "O", "O", "O", "O", "O", "O", "O", "O", "O", "Zr", "Zr", "Zr", "Ge", "Ge", "Ge", "Ge", "Ge", "Ge", "Ge", "Ge", "Ge", "Ge", "Sr", "Sr", "Sr", "Sr", "Sr", "Sr", "Sr", "Sr", "Sr", "Sr", "Sr", "Sr", "Sr"], "cell": [[5.633, 0.0, 0.0], [0.0, 5.633, 0.0], [-0.012173, 0.000213, 46.787274]], "positions": [[1.478149, 1.474444, -0.063501], [1.4768, 1.476803, 7.959908], [1.474351, 1.476891, 15.921244], [4.156186, 1.476799, 7.959898], [4.157915, 1.47714, 15.923646], [1.478339, 4.15755, -0.065502], [1.476805, 4.156179, 7.959912], [1.474357, 4.155766, 15.921175], [4.156191, 4.156175, 7.959902], [4.157929, 4.155507, 15.923573], [0.011379, 5.6323, 2.093634], [-4e-06, 5.632991, 10.046544], [0.002117, 5.632631, 18.004408], [2.804452, 2.816769, 2.079097], [2.816497, 2.816485, 10.034804], [2.809888, 2.816442, 17.985809], [1.399422, 1.398955, 3.981809], [1.401281, 1.40128, 11.939851], [1.421059, 1.383736, 19.923102], [4.234392, 1.398772, 3.973471], [4.231665, 1.401293, 11.93986], [4.206934, 1.387814, 19.90529], [1.399361, 4.233807, 3.982192], [1.401323, 4.231674, 11.939855], [1.421047, 4.248818, 19.923794], [4.234256, 4.233786, 3.973804], [4.231706, 4.231687, 11.939864], [4.206903, 4.244562, 19.905919], [-0.001542, 5.632978, 5.877079], [-9e-06, 5.632976, 13.833171], [2.818501, 2.816311, 5.881604], [2.816491, 2.816482, 13.844911], [2.836835, 2.815123, 21.784472], [0.000401, -0.000486, 0.017713], [-4e-06, 5.632989, 7.959905], [-0.000189, 5.632834, 15.913701], [2.816496, 2.816489, 7.959905], [2.815891, 2.816347, 15.927783], [0.002482, 5.632758, 3.98431], [-6e-06, 5.632983, 11.939858], [0.00095, 5.632566, 19.881702], [2.8138, 2.816464, 3.974074], [2.816494, 2.816483, 11.939858], [2.825462, 2.815713, 19.902169], [2.818775, 5.632786, 2.054849], [2.816499, 5.632974, 10.020322], [2.815496, 5.632578, 17.979093], [-0.000411, 2.816155, 2.054992], [-1.3e-05, 2.816488, 10.020318], [0.001653, 2.816181, 17.984721], [2.817499, 5.632937, 5.896796], [2.816489, 5.632993, 13.859393], [-0.000867, 2.81636, 5.896809], [1e-06, 2.816479, 13.859397], [0.002784, 2.816205, 21.796514], [1.492621, 1.464495, 23.79089], [1.473509, 1.476186, 31.379922], [1.464944, 1.482114, 39.050099], [4.145976, 1.471197, 23.860389], [4.151018, 1.477134, 31.557662], [4.14238, 1.471149, 39.210204], [4.162075, 1.473337, -0.010565], [1.492732, 4.168696, 23.787976], [1.472604, 4.155994, 31.373765], [1.475935, 4.161481, 39.044425], [4.145665, 4.162221, 23.857787], [4.150114, 4.156942, 31.551505], [4.153417, 4.15051, 39.204334], [4.162133, 4.158447, -0.01294], [0.081434, 5.629512, 25.831964], [0.124759, 5.628464, 33.499243], [0.0894, 5.628649, 41.164086], [2.71217, 2.820449, 25.777948], [2.649745, 2.822613, 33.430886], [2.677405, 2.821463, 41.089689], [1.409778, 1.411669, 27.710944], [1.404034, 1.411203, 35.393788], [1.40065, 1.409031, 43.023767], [4.222385, 1.411704, 27.556632], [4.21509, 1.41079, 35.191317], [4.21208, 1.411452, 42.889408], [1.410133, 4.221155, 27.716416], [1.404792, 4.222412, 35.400891], [1.398631, 4.220861, 43.0295], [4.222765, 4.22077, 27.562643], [4.215847, 4.222, 35.198419], [4.210092, 4.223025, 42.894655], [5.604825, 0.00038, 21.727486], [5.51966, 0.004153, 29.432478], [5.495122, 0.004739, 37.092964], [5.5525, 0.002521, 44.774058], [2.958726, 2.811018, 29.504163], [2.970135, 2.81059, 37.161321], [2.894594, 2.812273, 44.810659], [0.005322, 5.632777, 23.789684], [-0.004689, 5.633064, 31.465714], [-0.009284, 5.632841, 39.12821], [2.814102, 2.816538, 23.829874], [2.811812, 2.816564, 31.465714], [2.811051, 2.816307, 39.121013], [2.823603, 2.815805, -0.057104], [-0.008143, 5.633018, 27.632163], [-0.00656, 5.633101, 35.296104], [-0.001968, 5.632266, 42.967752], [2.823329, 2.816104, 27.640087], [2.80994, 2.816601, 35.296104], [2.798069, 2.816373, 42.948171], [2.807192, 5.632046, 25.793528], [2.804418, 5.632053, 33.463656], [2.804347, 5.631758, 41.126362], [0.013956, 2.816735, 25.812758], [0.004207, 2.816989, 33.464353], [-0.004581, 2.816055, 41.127187], [2.817232, -0.000703, 21.746961], [2.816868, 0.000446, 29.463138], [2.815462, 0.00115, 37.128552], [2.817652, 0.000254, 44.788153], [5.625319, 2.81616, 29.466046], [5.615674, 2.816213, 37.127854], [5.609072, 2.81552, 44.788468]]}}, "run_times": ["r²SCAN relaxation of a strained layer in the DFT code, 4 runs (20 atoms): 34 to 72 s each on 16 vCPUs (AMD EPYC, Intel Xeon).", "r²SCAN bands and permittivity of a strained layer in the DFT code, 2 runs (20 atoms): 44 to 195 s each on 16 vCPUs (AMD EPYC, Intel Xeon).", "r²SCAN, HSE06, dielectric-dependent hybrid and spin–orbit levels of a strained layer in the DFT code, 2 runs (20 atoms): 108 to 285 s each on 16 vCPUs (AMD EPYC, Intel Xeon).", "r²SCAN relaxation of the superlattice (120 atoms): 277 s on 16 vCPUs (Intel Xeon)."]}